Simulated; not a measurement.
{"formula": "CaLaPdGe2", "space_group": "C2/m", "property": "optical response and colour of a metal", "method": {"name": "r²SCAN", "program": "dft", "known_error": "In our tests on 21 metals, its reflectance near 633 nm missed the measured one by 4 percentage points in the median, but by 19 to 28 in copper, TiN and AuAl₂, and in an earlier test by 38 in VN."}, "notes": ["The spectrum is that of independent particles, without local fields or spin–orbit coupling. The free electrons' damping isn't calculated, but taken as 0.1 eV. The transitions between bands are smeared by 0.1 eV, and their lifetimes, which would smooth peaks and dips, are left out.", "A reflectance is a flat surface's at normal incidence, and the colour is that of its mirror reflection in daylight. They and ε are means over polarisations. The film is free-standing and has that mean ε, and the sunlight is AM1.5G. The sphere is far smaller than the wavelength, and a value for a range is a mean over photon energy.", "r²SCAN misplaces the f levels of La, so the transitions from or to them are unreliable.", "The lowest plasmon is taken as the first energy at which ε₁ rises through zero with an ε₂ under 2, or under 5 if that zero is sharp. The strongest peak of energy loss can lie far higher. Over 8 eV ε₁ often grazes zero, so the plasmon can be many eV wide, and another zero could have counted. Its energy hasn't been tested against measurement."], "caution": "The crystal's structure or ground state is in some doubt; see the notes after the results.", "structure": {"cell": {"a": 10.985, "b": 4.395, "c": 11.415, "beta": 120.71}, "sites": [["Ca", "4i", 0.1942, 0, 0.1018], ["La", "4i", 0.0515, 0, 0.345], ["Pd", "4i", 0.2519, 0, 0.6845], ["Ge", "4i", 0.371, 0, 0.4204], ["Ge", "4i", 0.4941, 0, 0.1098]], "relaxed_in": "r²SCAN", "starting_structure": "a calculated one from the Open Quantum Materials Database"}, "values": {"unscreened_plasma_energy_of_free_electrons_eV": 2.64, "least_unscreened_plasma_energy_over_polarisations_eV": 1.89, "polarisation_of_plasmon_and_onset": "in the direction in which the crystal conducts best", "lowest_plasmon_eV": 13.03, "interband_onset_eV": null, "reflectance_percent": {"450 nm": 42, "550 nm": 41, "633 nm": 45, "650 nm": 46}, "permittivity_at_633_nm": {"ε1": 2.3, "ε2": 14}, "interband_ε2": {"0.5 eV": 26, "0.75 eV": 19, "1 eV": 19, "1.25 eV": 19, "1.5 eV": 18, "2 eV": 14, "3 eV": 10, "5 eV": 7.7}, "colour_CIELAB": {"L*": 71, "a*": 2, "b*": 1, "C*": 2}, "sunlight_absorbed_by_an_opaque_piece_percent": 53, "daylight_through_a_10_nm_film_percent": 34, "width_of_hyperbolic_range_eV": 0.0, "absorption_of_a_small_sphere_in_water_um2_per_um3": {"400 to 700 nm": 18, "700 to 1350 nm": 6.3}, "mean_interband_ε2_from_800_to_2500_nm": 20}, "ground_state": {"method": "r²SCAN", "program": "dft", "energy_above_hull_meV_per_atom": 0, "magnetic_order": "none"}, "notes_on_the_results": {"notes": ["The free electrons' plasma energy is 2.64 eV (3.3 along b, 2.5 nearly perpendicular to the bc plane and 1.9 at 9° from c). The plasmon is given for light polarised in the direction in which the crystal conducts best. That polarisation's ε₁ first rises through zero at 1.00 eV, but with an ε₂ of 15 that is too damped to count as a plasmon. The lowest zero that is sharp, or has little loss, is the plasmon at 13.03 eV.", "For light polarised in the direction in which the crystal conducts best, the ε₂ of the transitions between bands is already over 1 at 0.3 eV, the lowest energy that is looked at, so no onset is given. A clear window, in which it stays under 1 just above the plasmon, is looked for only where the plasmon lies under 5 eV.", "At 633 nm, by axis, ε is 0.42 + 17i at 53° from c, 2.8 + 11i along b and 3.6 + 15i at 22° from a. Depending on the polarisation, the reflectance runs from 40 to 50%, a contrast of 10 points.", "The absorption of a small sphere of it in water has no strong, clear peak between 0.5 and 5 eV, but rises to 62 μm² per μm³ by 5 eV. The sphere's plasmon needs ε₁ near −3.5 and a small ε₂.", "From 3.83 eV to 5.02 eV, ε₁ is negative for one polarisation and positive for another, and that is the widest of several such stretches. But to count as hyperbolic it has to be larger in size than ε₂ in both, and no such range is 0.05 eV wide. Within that stretch it comes nearest at 4.00 eV, where ε is −0.69 + 9.5i at 25° from c and 2.1 + 12i at 56° from a.", "The remaining notes are on the crystal's structure and ground state.", "The crystal's relaxation moved far from the starting structure."]}, "run_times": {"this_property": ["r²SCAN single point with independent-particle optics (10 atoms, 288 k-points, 144-point k-mesh for the optics, 179 bands, k·p interpolation between the k-points): 56 s on 16 vCPUs (AMD EPYC)."]}}